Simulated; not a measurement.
{"formula": "Sc5Ga2Sn", "space_group": "I4/mcm", "property": "plasma frequency and Fermi velocity", "method": {"name": "r²SCAN", "program": "The DFT code and BoltzTraP2 26.3.1", "known_error": "In our tests on 28 metals, its plasma frequencies missed the measured ones by 13% in the median and were mostly too high, most of all in the magnets Fe and FeSn, at 1.7 and 2.6 times the measured."}, "notes": ["BoltzTraP2 interpolated the bands from 180 irreducible k-points. The sums over the Fermi surface are at 300 K, without spin–orbit coupling. The plasma frequency is Drude's, unscreened. All electrons are taken to have one mean free path λ, which isn't calculated. Correlations that make electrons heavier are left out.", "These are the figures of the magnetic order that is given, and can change much with that order."], "caution": "The crystal's structure or ground state is in some doubt; see the notes after the results.", "values": {"plasma_frequency_eV": 1.76, "rms_fermi_velocity_1e5_m_per_s": 2.04, "resistivity_times_mean_free_path_1e-16_ohm_m2": 35.3, "lowest_plasma_frequency_eV": 1.75, "highest_plasma_frequency_eV": 1.76, "resistivity_times_mean_free_path_along_best_axis_1e-16_ohm_m2": 35.2, "resistivity_times_mean_free_path_along_worst_axis_1e-16_ohm_m2": 35.6, "spin_polarisation_of_current_percent": 12}, "structure": {"cell": {"a": 7.346, "c": 12.839}, "sites": [["Sc", "4c", 0, 0, 0], ["Sc", "16l", 0.1604, 0.6604, 0.1437], ["Ga", "8h", 0.3674, 0.8674, 0], ["Sn", "4a", 0, 0, 0.25]], "relaxed_in": "r²SCAN", "starting_structure": "a calculated one from the Alexandria database"}, "ground_state": {"method": "r²SCAN", "program": "dft", "energy_above_hull_meV_per_atom": 0, "magnetic_order": "ferromagnetic", "kind_of_order_is_decided_in_this_method": false}, "notes_on_the_results": {"notes": ["The plasma frequency is 1.76 eV in the ab plane and 1.75 along c, with a root mean square of 1.76.", "The resistivity times λ is 35.2 × 10⁻¹⁶ Ω m² in the ab plane and 35.6 along c, with a harmonic mean of 35.3.", "The mean plasma frequency is 1.32 eV for the majority spin and 1.17 eV for the minority spin, which add in squares. In these sums the two spins have 0.38 and 0.23 states per eV and atom, with root-mean-square velocities of 1.94 and 2.21 × 10⁵ m/s. With one relaxation time, the current's spin polarisation is 12%, in favour of the majority spin.", "The remaining notes are on the crystal's structure and ground state.", "The magnetic order is undecided, since the lowest states are too close to rank with confidence. DFT often gives a metal weak moments that the real one lacks, so this one's may not be real."]}, "run_times": {"this_property": ["r²SCAN single point with band energies, 5 runs (16 atoms, 245 k-points, spin-polarised): from 28 s (bands at 30 k-points) to 2.0 min (bands at 320 k-points) on 16 vCPUs (AMD EPYC), summing to 5.6 min.", "BoltzTraP2, band interpolation and Boltzmann transport, 3 runs (16 atoms): from 6 s (21 bands, 30 irreducible k-points) to 6 s (22 bands, 180 irreducible k-points) on 4 vCPUs (AMD EPYC), summing to 18 s.", "Together these used 90 vCPU-minutes."]}}